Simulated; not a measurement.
{"formula": "Li3U2PuS6", "space_group": "C2/m", "property": "band gap", "method": {"name": "HSE06, without phonons or spin–orbit coupling", "program": "dft", "known_error": "We have no test on such magnets, and in our tests on four magnetic dioxides of actinides HSE06 missed the measured gap by 0.3 eV on average."}, "notes": ["The least direct gap is taken within one spin.", "HSE06's band edges were sought on its k-mesh, at points where the ground state's bands lie at or near their edges, and where its own levels pointed to a narrower gap. So a place that symmetry doesn't fix is usually taken from those bands, and is only rough.", "HSE06 with spin–orbit coupling isn't set up here for magnets.", "Spin–orbit coupling, which is left out, splits a partly filled f shell, and may change this gap markedly.", "Coordinates of k are in the reciprocal axes of the conventional cell.", "The remaining notes are on the crystal's structure and ground state.", "A partly filled 5f shell has several states in r²SCAN, and a calculation can end in one that is up to 0.1 eV per atom above the lowest, with another gap and another ranking of the magnetic orders.", "The ground state's moments on uranium and plutonium are the spins alone, without the orbital moments that spin–orbit coupling brings. The real moments on uranium and plutonium, and their order, may be quite different, or they may vanish.", "r²SCAN puts the filled 5f levels of uranium and plutonium too high and the empty ones too low, which can close a gap, and then makes its magnetic order unreliable.", "r²SCAN can give a metal moments that are too large, or that the real one lacks, and can choose the wrong order."], "caution": "Some of these results are doubtful; see the notes after them.", "structure": {"cell": {"a": 6.876, "b": 11.926, "c": 6.657, "beta": 110.02}, "sites": [["Li", "2a", 0, 0, 0], ["Li", "4g", 0, 0.3331, 0], ["U", "4h", 0, 0.1665, 0.5], ["Pu", "2d", 0, 0.5, 0.5], ["S", "4i", 0.2494, 0, 0.7576], ["S", "8j", 0.2465, 0.168, 0.2442]], "relaxed_in": "r²SCAN", "starting_structure": "a calculated one from the Alexandria database"}, "values": {"band_gap_eV": 0.13, "gap_type": "indirect", "valence_top_at": "near k = (0.35, 0.97, −0.07)", "conduction_bottom_at": "zone-boundary point k = (0, 1, 0)", "least_direct_gap_eV": 0.21, "least_direct_gap_at": "zone-boundary point k = (0, 1, 0)", "band_gap_with_spin_orbit_eV": null}, "ground_state": {"method": "r²SCAN", "program": "dft", "energy_above_hull_meV_per_atom": 37, "band_gap_eV": 0.0, "band_gap_with_spin_orbit_eV": 0.0, "magnetic_order": "ferromagnetic", "kind_of_order_is_decided_in_this_method": false}, "notes_on_the_results": {"notes": ["Both edges belong to the majority spin.", "HSE06's state is the lower of two that were found with the d or f orbitals filled differently, by 8 meV per atom.", "The remaining notes are on the crystal's structure and ground state.", "The magnetic order is undecided, since the lowest states are too close to rank with confidence."]}, "run_times": {"this_property": ["HSE06 single point with band energies, 4 runs (12 atoms, 4×4×4 k-mesh, spin-polarised): from 17 min to 45 min (both of those: bands at 7 k-points) on 16 vCPUs, summing to 2.0 h.", "PBEsol+U single point, 2 runs (12 atoms, 12 k-points, spin-polarised): 30 s to 1.9 min each on 4 vCPUs (Intel Xeon).", "PBEsol+U search for the lowest filling of the orbitals (12 atoms, 12 k-points, spin-polarised, light settings): 4.3 min on 4 vCPUs (Intel Xeon).", "Together these used 32 vCPU-hours."]}}